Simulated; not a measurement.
{"material": "amorphous Al₆₅Si₃₅ oxynitride with 25% N", "nominal_atomic_percent": {"Al": 26.12, "N": 14.96, "O": 44.87, "Si": 14.06}, "how_its_cells_were_made": "The learned potential PET-MAD-S 1.6 cooled 6 melts of about 100 atoms (starting temperature 3500 to 4100 K) at 78 to 91 K/ps, with its pressure corrected to DFT's, to 45% of their starting temperature, and then to 300 K in a few ps. VASP, in r²SCAN+rVV10 without spin, then relaxed each glass's atoms and volume at 0 K. Springs kept the hot anions from pairing. So fast a quench leaves more disorder than a real glass has, and the composition may really crystallise or unmix.", "cell": "Number 6 of 6. One cell's values scatter about the glass's.", "atoms_in_the_cell": {"Al": 27, "N": 15, "O": 46, "Si": 14}, "structure": {"method": "A learned potential's quench, last relaxed in r²SCAN+rVV10 by our DFT code.", "cubic_cell_side_angstrom": 10.515, "positions_angstrom": {"Al": [[5.48, 1.39, 7.46], [9.69, 0.44, 9.52], [3.85, 3.84, 1.03], [2.26, 10.31, 10.22], [7.99, 4.99, 4.13], [7.66, 9.66, 7.29], [10.51, 3.74, 2.89], [1.76, 10.0, 4.35], [2.24, 7.93, 2.08], [0.56, 2.68, 10.23], [7.14, 5.97, 9.96], [6.91, 3.4, 1.38], [5.31, 1.48, 2.9], [4.14, 6.18, 6.49], [3.57, 6.06, 9.59], [5.54, 4.99, 3.75], [9.0, 3.93, 6.81], [10.11, 6.1, 8.51], [3.37, 3.38, 8.09], [3.53, 8.54, 5.29], [7.59, 6.42, 6.94], [0.86, 3.04, 7.22], [6.57, 7.87, 4.87], [8.98, 9.37, 3.7], [7.68, 2.8, 9.27], [9.89, 0.79, 6.35], [3.0, 3.73, 4.88]], "N": [[9.45, 10.49, 2.32], [8.84, 10.44, 5.2], [7.03, 9.27, 3.82], [0.71, 0.88, 0.14], [7.04, 1.39, 3.54], [2.63, 7.53, 6.54], [5.31, 2.45, 1.31], [1.18, 6.43, 2.15], [6.41, 0.29, 6.38], [0.31, 7.49, 7.57], [2.08, 9.72, 8.43], [9.56, 5.15, 3.31], [4.54, 5.16, 2.18], [7.49, 3.37, 7.57], [1.53, 0.7, 3.04]], "O": [[4.14, 3.16, 9.75], [2.62, 5.04, 0.21], [6.72, 9.7, 0.96], [9.92, 2.58, 6.24], [3.55, 7.54, 1.06], [6.74, 6.28, 4.26], [7.0, 9.09, 8.83], [2.64, 2.63, 1.47], [0.78, 6.44, 4.86], [0.42, 3.91, 1.08], [0.15, 5.98, 10.11], [3.68, 1.26, 7.72], [0.67, 9.09, 5.38], [9.7, 7.87, 3.4], [1.63, 3.42, 3.72], [3.81, 2.3, 3.86], [9.09, 9.57, 10.29], [4.06, 5.11, 5.0], [8.26, 6.14, 8.53], [4.83, 10.31, 2.71], [5.95, 5.65, 7.0], [4.97, 7.69, 5.57], [6.44, 3.91, 5.06], [7.57, 8.05, 6.36], [7.25, 4.22, 10.33], [10.39, 4.54, 7.7], [4.95, 3.11, 7.07], [7.66, 7.36, 0.29], [3.03, 10.22, 5.7], [2.53, 7.36, 9.33], [3.85, 0.5, 10.39], [8.09, 2.12, 1.16], [7.0, 4.34, 2.78], [5.69, 7.69, 2.29], [8.52, 5.34, 5.88], [1.14, 1.1, 6.76], [3.63, 5.24, 8.02], [9.59, 2.39, 3.3], [2.39, 3.47, 6.46], [2.69, 8.58, 3.71], [5.27, 6.22, 10.3], [1.64, 2.94, 8.83], [1.51, 9.32, 1.19], [9.42, 2.27, 9.42], [9.17, 0.11, 7.83], [6.14, 1.61, 9.23]], "Si": [[4.81, 6.63, 1.43], [1.88, 8.06, 8.09], [6.24, 4.01, 6.66], [0.92, 7.57, 5.97], [7.22, 0.3, 4.86], [2.39, 2.12, 2.94], [10.5, 6.49, 3.39], [2.49, 0.29, 7.21], [1.08, 5.46, 0.77], [6.05, 9.28, 2.37], [7.62, 8.9, 10.33], [0.5, 0.11, 1.7], [4.85, 1.75, 10.33], [8.52, 1.43, 2.58]]}}, "density": {"method": "The volume that VASP's r²SCAN+rVV10 gave after the learned potential's quench.", "known_error": "It was 4% from the measured density (root mean square) in 45 oxide glasses and dense films.", "g_per_cm3": 2.95}, "thermal_conductivity": {"method": "Calculated by the harmonic theory of Allen and Feldman, in r²SCAN+rVV10 without spin, by our plane-wave PAW DFT code. That relaxed the cell's atoms again at its volume, to 0.003 eV/Å, and found its force constants by perturbation theory, at 500 eV and Γ. They were interpolated to 4×4×4 wavevectors, with the long-ranged forces of the Born charges. A mode's diffusivity sums its couplings to the others by the heat flux, and we gave that sum's delta function a Gaussian's standard deviation of 1.6 meV, which is four spacings of the lower half of the modes. The modes have Bose–Einstein statistics, and the structure is frozen at every temperature. Anharmonicity, the long free paths of sound waves, any electrons' heat and a film's interfaces are left out.", "known_error": "It usually reads low, and it failed its check on films. For about 55 bulk oxide glasses at room temperature, it gave a median 0.8 of the measured value, and 0.65 to 1.1 for eight in ten. About a quarter of those were measured as diffusivities, which we multiplied by our own heat capacities. For 19 oxide and nitride films the median was 0.8 too, but that range was 0.5 to 1.6, and it predicted the changes between one laboratory's films no better than assuming none. In–Zn and In–Ga–Zn oxides read 0.45 to 0.75, and no oxide of Hf or Zr could be checked. Other temperatures are nearly unchecked, and the cold values can be much lower still, as Si₃N₄'s was at 100 K.", "at_300_k_w_per_m_k": 1.3, "along_x_y_and_z_at_300_k_w_per_m_k": [1.21, 1.26, 1.42], "by_temperature_w_per_m_k": {"100 K": 0.509, "150 K": 0.799, "200 K": 1.02, "250 K": 1.18, "300 K": 1.3, "400 K": 1.46, "500 K": 1.55, "600 K": 1.61}}, "dielectric_response": {"method": "Perturbation theory in r²SCAN+rVV10 by our DFT code, on a shifted 2×2×2 mesh, with the ions' part from the harmonic modes at Γ. One soft mode can dominate that part in a cell.", "known_error": "These weren't themselves checked against measurements. In 356 oxide cells both constants were a median 2% above those of a method in VASP, whose static constant erred by about 25% against measured oxides. That one was 1.6 to 1.8 times too high for five of nine films with much La or Zr, and only 0.4 to 0.6 of the four highest measured constants, those of Nb₂O₅, SrTa₂O₆, LaLuO₃ and a bismuth borate.", "electronic_dielectric_constant": 2.99, "static_dielectric_constant": 7.72, "mean_born_charges_e": {"Al": 2.78, "N": -2.16, "O": -1.86, "Si": 3.07}}, "run_times": ["r²SCAN+rVV10 relaxation, perturbation theory with a field and Allen–Feldman sums in our DFT code (102 atoms): 223 s on 16 vCPUs (AMD EPYC)."]}